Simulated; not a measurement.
{"formula": "La3BeAlS7", "space_group": "P6_3", "property": "point defect", "of": {"defect": "Li on Be's site"}, "method": {"name": "HSE06 supercell at one k-point, with the atoms held where r²SCAN left them after a search in PBEsol, and corrected for its size", "program": "VASP 6.6.1, with our DFT code for the band gap and the permittivities, and pydefect 0.10.1 for the correction", "known_error": "Only two deep acceptors' levels were checked, which were 0.06 and 0.13 eV deeper than measured; it binds localised holes less deeply than our study in r²SCAN, by up to 2 eV in the widest gaps."}, "notes": ["Charges from +1 to −1 were calculated, in a supercell of 48 atoms whose images lie 10.2 Å apart. There, at one mean-value k-point, away from Γ, VASP relaxed ten defect structures with PBEsol, and then, with r²SCAN, the best at each charge that the defect held. A relaxation stops, often at its first step in the second functional, once it is predicted to gain under 4 meV more in the first or 8 meV in the second, and that gain is counted. One that runs out of steps may have up to 50 meV left. The size correction (after Kumagai and Oba) uses a static permittivity of 16.6 to 19.7 by axis.", "This Li has no valence electron left to give once the defect's charge is −1, so at +1 the further holes are on the host's atoms. Only the nearest neighbours are listed, so longer bonds may be left out.", "The remaining notes are on the crystal's structure and ground state.", "The gap in r²SCAN is typically 20 to 30% too narrow, by our tests."], "caution": "Some of these results are doubtful; see the notes after them.", "structure": {"cell": {"a": 10.198, "c": 5.989}, "sites": [["La", "6c", 0.1411, 0.3916, 0], ["Be", "2b", "1/3", "2/3", 0.4126], ["Al", "2a", 0, 0, 0.2956], ["S", "2b", "1/3", "2/3", 0.7633], ["S", "6c", 0.0785, 0.2153, 0.5527], ["S", "6c", 0.1125, 0.5925, 0.2845]], "relaxed_in": "r²SCAN", "starting_structure": "a calculated one from the Materials Project"}, "values": {"host_band_gap_eV": 3.01, "stable_charges": [1, -1], "transition_levels": [{"charges": "+1/-1", "above_valence_band_eV": 0.62, "below_conduction_band_eV": 2.38}]}, "ground_state": {"method": "r²SCAN", "program": "our DFT code", "energy_above_hull_meV_per_atom": 66, "magnetic_order": "none"}, "notes_on_the_results": {"notes": ["VASP then ran HSE06 on four of the defect's structures and on the perfect cell, with the atoms held. Those are the states that were stable in r²SCAN or might become so, and the hybrid hasn't tested any other charge. The valence-band top is the perfect cell's highest level, moved by r²SCAN's step from its k-point to the true top, and the gap of 3.0 eV is HSE06's by our DFT code.", "As the Fermi level rises through the gap, the defect's charge goes from +1 to −1. (+1/−1) lies 0.62 eV above the valence-band top and 2.38 eV below the conduction-band bottom. It takes more than one electron at once (negative U), and there the charge 0 lies 0.24 eV higher.", "Counting from the valence-band top, the study from r²SCAN's energies, in the same gap, has (+1/0) at 0.51 eV; (0/−1) at 0.56 eV. That study's energy at a charge of 0 isn't plain r²SCAN's, whose self-interaction tends to spread a carrier. The trapped hole's energy is taken from its orbital, as calculated in the same structure without that carrier.", "At a charge of −1, it has 4 S at 2.26 to 2.36 Å, where Be had 4 S at 2.10 to 2.13 Å. At a charge of +1, it has 4 S at 2.30 to 2.74 Å, where Be had 4 S at 2.10 to 2.13 Å (of which 1 S is now 3.22 Å away), and lies 1.3 Å off the site, and one S atom has moved 1.1 Å off its site, and two S have formed a bond of 2.10 Å.", "With self-interaction taken out, the study in r²SCAN traps a hole 0.56 eV from the valence-band top, at a charge of 0. Methods can differ by half an eV or more on such a carrier, even on one structure.", "Much of the conduction-band bottom lies on La, whose 4f levels r²SCAN misplaces, so the defect's levels are less sure than usual.", "HSE06 often makes so wide a gap too narrow, by a few tenths of an eV or, in the widest, by over 2 eV, so levels may lie further from one edge or both than is given, and one just inside the true gap may be missed.", "The remaining notes are on the crystal's structure and ground state.", "The crystal lies 66 meV per atom above another structure of this formula, one from the Materials Project in space group P6_3 too but with its atoms arranged differently."]}, "run_times": {"this_property": ["Our DFT code, r²SCAN single point (24 atoms, 36 k-points): 31 s on 4 vCPUs (Intel Xeon).", "Our DFT code, HSE06 single point with band energies (24 atoms, 36 k-points, bands at 2 k-points): 1.7 min on 32 vCPUs (AMD EPYC).", "Our DFT code, r²SCAN single point with band energies (24 atoms, 45 k-points, bands at 4 k-points): 39 s on 4 vCPUs (Intel Xeon).", "Our DFT code, r²SCAN DFPT Γ-point phonons, permittivity and Born charges with their ground state (24 atoms, 45 k-points, further k-points of its own for the field's response): 2.8 min on 16 vCPUs (Intel Xeon).", "pydefect, finite-size charge corrections, 14 runs: 1 to 3 s each on 4 vCPUs, summing to 30 s.", "Its runs, timed or not, include those on the perfect crystal, and the semilocal search for the defect's structures."]}}